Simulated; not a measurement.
{"formula": "Y5Sc", "space_group": "Amm2", "property": "a calculation that gave no result", "of": {"calculation": "magnetocrystalline anisotropy", "settings": {"functional": "r2SCAN", "self-consistent": false}}, "method": {"name": "magnetocrystalline anisotropy, for the crystal as relaxed in r²SCAN", "program": "dft"}, "notes": ["The remaining notes are on the crystal's structure and ground state.", "r²SCAN can give a metal moments that are too large, or that the real one lacks, and can choose the wrong order."], "structure": {"cell": {"a": 5.785, "b": 3.592, "c": 18.611}, "sites": [["Y", "2a", 0, 0, 0], ["Y", "2a", 0, 0, 0.3304], ["Y", "2a", 0, 0, 0.6624], ["Y", "2b", 0.5, 0, 0.2163], ["Y", "2b", 0.5, 0, 0.8889], ["Sc", "2b", 0.5, 0, 0.5533]], "relaxed_in": "r²SCAN", "starting_structure": "a calculated one from the Alexandria database"}, "ground_state": {"method": "r²SCAN", "program": "dft", "energy_above_hull_meV_per_atom": 25, "magnetic_order": "ferromagnetic"}, "notes_on_the_results": {"notes": ["The anisotropy is not settled, since the spins' response to spin–orbit coupling could not be solved."]}, "run_times": {"this_calculation": ["r²SCAN single point with force-theorem magnetic anisotropy, stopped by an error (6 atoms, 288 k-points, spin-polarised): 1.8 min on 16 vCPUs (Intel Xeon)."]}}